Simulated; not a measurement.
{"formula": "RaB2C2", "space_group": "I4/mcm", "property": "Bader charges", "method": {"name": "r²SCAN, with Bader's analysis of the density", "program": "our DFT code", "known_error": "In our tests on over 100 crystals, our DFT code's and VASP's mean charges of an element differed by 0.01 e in the median, and by about 0.3 e at most, in perchlorates, where our DFT code's match a calculation with all the electrons."}, "notes": ["A Bader charge is not an oxidation state: in a salt it's usually smaller, and in an alloy it also counts how the atoms share the space.", "Our own script averages the atoms' charges, and gives any maximum of the density on a bond between two like atoms of a non-metal or metalloid to those atoms.", "The values leave out spin–orbit coupling.", "The remaining notes are on the crystal's structure and ground state.", "Nearly all the compounds of Ra from which the hull is built are copies of like elements' compounds, so a missing competing phase is likelier than usual."], "caution": "The crystal's structure or ground state is in some doubt; see the notes after the results.", "values": {"mean_charges_e": {"Ra": 1.42, "B": 1.8, "C": -2.51}, "mean_basin_volumes_Å3": {"Ra": 27.8, "B": 3.7, "C": 17.4}}, "structure": {"cell": {"a": 5.443, "c": 9.463}, "sites": [["Ra", "4a", 0, 0, 0.25], ["B", "8h", 0.1405, 0.6405, 0], ["C", "8h", 0.343, 0.843, 0]], "relaxed_in": "r²SCAN", "starting_structure": "a calculated one, made by putting other elements into a structure from the Materials Project or the Crystallography Open Database, with its cell estimated from like compounds, by learned potentials and a fit to DFT's volumes"}, "ground_state": {"method": "r²SCAN", "program": "our DFT code", "energy_above_hull_meV_per_atom": 48, "magnetic_order": "none"}, "notes_on_the_results": {"notes": ["The remaining notes are on the crystal's structure and ground state.", "In r²SCAN, a gap as narrow as this crystal's is often half the real one, or less."]}, "run_times": {"this_property": ["Our DFT code, r²SCAN single point with Bader charges (10 atoms, 256 k-points): 29 s on 4 vCPUs (Intel Xeon)."]}}